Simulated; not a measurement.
{"formula": "Fe5Ge3", "space_group": "C2/c", "property": "electric field gradients and quadrupole couplings", "method": {"name": "r²SCAN", "program": "dft", "known_error": "In our tests on 74 crystals, none a known magnet or with a U, 83 quadrupole couplings lay typically 10% from the measured ones, but small ones can be far off, and in four salts with nearly degenerate d orbitals Fe's Mössbauer splittings were mostly 1.6 to 3 times too large."}, "notes": ["The gradients are for atoms at rest. Vzz is the tensor's principal value of largest size. A coupling is the size of eQVzz/h, for the isotope's tabulated quadrupole moment Q (Stone, IAEA, INDC(NDS)-0833, 2021). A site's number counts its element's sites in the structure's order.", "The gradients are those of the magnetic state, whose order, uneven filling of the orbitals or slight distortion can give a site a gradient or an asymmetry that the structure's symmetry forbids. Where it makes a site's atoms differ, the largest is given. An NQR line leaves out the hyperfine field of that order, which would split it.", "The remaining notes are on the crystal's structure and ground state.", "r²SCAN puts the magnetic metals Cr, Fe and Co too low in energy beside many of their compounds, so one that has been made can seem unstable, most of all where that element is among its competing phases.", "r²SCAN can give a metal moments that are too large, or that the real one lacks, and can choose the wrong order."], "caution": "Some of these results are doubtful; see the notes after them.", "values": {"sites": {"Fe1": {"Vzz_1e21_V_per_m2": 5.8, "asymmetry": 0.64}, "Fe2": {"Vzz_1e21_V_per_m2": -3.29, "asymmetry": 0.42}, "Fe3": {"Vzz_1e21_V_per_m2": 1.88, "asymmetry": 0.59}, "Ge1": {"Vzz_1e21_V_per_m2": -6.8, "asymmetry": 0.4, "Vzz_axis": "at 34° to its shortest bond (to Fe)", "isotope": "73Ge", "quadrupole_coupling_size_MHz": 32.2, "highest_NQR_line_MHz": 5.3}, "Ge2": {"Vzz_1e21_V_per_m2": -11.0, "asymmetry": 0.31, "Vzz_axis": "at 31° to its shortest bond (to Fe)", "isotope": "73Ge", "quadrupole_coupling_size_MHz": 52.3, "highest_NQR_line_MHz": 8.65}}}, "structure": {"cell": {"a": 10.78, "b": 6.905, "c": 6.425, "beta": 119.07}, "sites": [["Fe", "4c", 0.25, 0.25, 0], ["Fe", "8f", 0.0886, 0.2316, 0.1744], ["Fe", "8f", 0.1763, 0.0929, 0.5856], ["Ge", "4e", 0, 0.8925, 0.25], ["Ge", "8f", 0.1378, 0.4399, 0.548]], "relaxed_in": "r²SCAN", "starting_structure": "a guess, made by putting other elements into another crystal's structure, and relaxing or resizing it with learned potentials"}, "ground_state": {"method": "r²SCAN", "program": "dft", "energy_above_hull_meV_per_atom": 60, "magnetic_order": "ferromagnetic"}, "notes_on_the_results": {"notes": ["By Löwdin's projections, Ge1's p orbital along the axis of Vzz holds 1.17 electrons, and the two across it 1.06 each on average; Ge2's p orbital along the axis of Vzz holds 1.18 electrons, and the two across it 0.99 each on average. These counts move charge from anions to cations, so they compare only between sites with like neighbours, and to about 0.03 electron. In our tests an imbalance of under 0.2 electron followed the gradient poorly.", "At Fe1, Fe2 and Fe3, a coarser mesh of k-points may change the gradient by up to a quarter, or by 0.04 × 10²¹ V/m² where it is small.", "The remaining notes are on the crystal's structure and ground state.", "Learned potentials relaxed some other structures of this formula and put them higher, and DFT didn't calculate them, so one may still be lower."]}, "run_times": {"this_property": ["r²SCAN single point with electric field gradients, 2 runs (16 atoms, spin-polarised): 84 s (441 k-points) and 3.0 min (891 k-points) on 16 vCPUs (AMD EPYC).", "r²SCAN single point (16 atoms, 448 k-points, spin-polarised): 2.8 min on 16 vCPUs (AMD EPYC).", "Together these used 1.9 vCPU-hours."]}}